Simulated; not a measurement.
{"formula": "FeRuIr", "space_group": "Imm2", "property": "plasma frequency and Fermi velocity", "method": {"name": "r²SCAN", "program": "The DFT code and BoltzTraP2 26.3.1", "known_error": "In our tests on 28 metals, its plasma frequencies missed the measured ones by 13% in the median and were mostly too high, most of all in the magnets Fe and FeSn, at 1.7 and 2.6 times the measured."}, "notes": ["BoltzTraP2 interpolated the bands from 2678 irreducible k-points. The sums over the Fermi surface are at 300 K, without spin–orbit coupling, averaged over magnetic domains. The plasma frequency is Drude's, unscreened. All electrons are taken to have one mean free path λ, which isn't calculated. Correlations that make electrons heavier are left out.", "These are the figures of the magnetic order that is given, and can change much with that order.", "The remaining notes are on the crystal's structure and ground state.", "r²SCAN puts the magnetic metals Cr, Fe and Co too low in energy beside many of their compounds, so one that has been made can seem unstable, most of all where that element is among its competing phases.", "r²SCAN can give a metal moments that are too large, or that the real one lacks, and can choose the wrong order."], "caution": "The crystal's structure or ground state is in some doubt; see the notes after the results.", "values": {"plasma_frequency_eV": 3.48, "rms_fermi_velocity_1e5_m_per_s": 2.5, "resistivity_times_mean_free_path_1e-16_ohm_m2": 11.4, "lowest_plasma_frequency_eV": 2.96, "highest_plasma_frequency_eV": 3.99, "resistivity_times_mean_free_path_along_best_axis_1e-16_ohm_m2": 8.62, "resistivity_times_mean_free_path_along_worst_axis_1e-16_ohm_m2": 15.0}, "structure": {"cell": {"a": 2.706, "b": 3.684, "c": 7.999}, "sites": [["Fe", "2a", 0, 0, 0], ["Ru", "2a", 0, 0, 0.3371], ["Ir", "2a", 0, 0, 0.6652]], "relaxed_in": "r²SCAN", "starting_structure": "a calculated one from the Alexandria database"}, "ground_state": {"method": "r²SCAN", "program": "dft", "energy_above_hull_meV_per_atom": 142, "magnetic_order": "antiferromagnetic"}, "notes_on_the_results": {"notes": ["The plasma frequency is 3.99 eV along b, 3.41 along a and 2.96 along c, with a root mean square of 3.48. On their own k-mesh, these sums have 0.98 states per eV and atom at the Fermi level.", "The resistivity times λ is 8.62 × 10⁻¹⁶ Ω m² along b, 12.4 along a and 15.0 along c, with a harmonic mean of 11.4.", "The remaining notes are on the crystal's structure and ground state.", "A non-collinear magnetic order, of which none was calculated, is likely to be lower.", "In its magnetic order, a distortion shifts atoms by up to 0.02 Å, which is averaged out in the structure that is given."]}, "run_times": {"this_property": ["r²SCAN single point with band energies, 14 runs (12 atoms, 1,600 k-points, spin-polarised): from 56 s (bands at 144 k-points) to 5.6 min (bands at 320 k-points) on 16 vCPUs, summing to 26 min.", "BoltzTraP2, band interpolation and Boltzmann transport, 4 runs (12 atoms): from 5 s (20 bands, 144 irreducible k-points) to 38 s (22 bands, 2,678 irreducible k-points) on 4 vCPUs (Intel Xeon), summing to 58 s.", "Together these used 7.1 vCPU-hours."]}}